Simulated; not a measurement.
{"formula": "NiP4O12", "space_group": "C2/c", "property": "orbital make-up of the electronic states", "method": {"name": "r²SCAN+U (U = 2.4 eV on Ni), with Löwdin's projections of the states", "program": "our DFT code", "known_error": "In our tests on eleven compounds of Cr to Ni, VASP's U, which acts on other orbitals than our DFT code's, gave the d states 1 to 9 points more of the valence edge, in one made the lowest empty state another band's, and moved the d states' centre up by up to 0.4 eV and the anion's p down by up to 0.6 in the five where those were compared, while another choice of orbitals often changes a share by 10 to 60% of itself."}, "notes": ["Our DFT code projects the states on free atoms' orbitals, made orthogonal by Löwdin's method, and our own script averages over energy, so counts and shares are approximate.", "A shell's centre is the mean energy of the middle 80% of its filled states, over all its element's atoms, and its marks are the means around their 10% and 90% points. Its count includes its share of the bonds, so a formally empty shell has one too.", "Energies are from the valence-band top, and states are counted down to −12 eV. A shell may have gaps between its marks, so its centre is a mean and needn't be a level. Weight in a distant band can pull a mark far out, and the centre too.", "The U lowers the filled states of the shell that it acts on and raises the empty ones, so these figures depend on its size.", "The shares of the highest filled and the lowest empty state are means over any states that are degenerate with them. Those within 0.3 eV can differ, since a flatter band nearby can outweigh that state.", "The rest of the states lies in shells that aren't named, such as most elements' outer s, or in no orbital, as between the atoms. Most metals' empty p shells aren't projected on, so their neighbours' counts and shares take in part of that weight.", "The remaining notes are on the crystal's structure and ground state.", "In our tests on oxides, the gap in r²SCAN with a U missed measured ones by 0.5 eV on average, and was about as often too wide as too narrow.", "r²SCAN+U can choose the wrong magnetic order, or give one to a crystal that really has none."], "caution": "Some of these results are doubtful; see the notes after them.", "values": {"filled_shells": {"Ni 3d": {"electrons_per_atom": 8.0, "centre_eV": -3.04, "lower_mark_eV": -5.7, "upper_mark_eV": -0.9}, "P 3p": {"electrons_per_atom": 1.1, "centre_eV": -5.98, "lower_mark_eV": -10.2, "upper_mark_eV": -1.8}, "O 2p": {"electrons_per_atom": 4.9, "centre_eV": -3.17, "lower_mark_eV": -7.6, "upper_mark_eV": -0.7}}, "shares_within_0.3_eV_of_the_valence_band_top_percent": {"O 2p": 80, "Ni 3d": 16, "P 3p": 1, "the rest": 3}, "shares_within_0.3_eV_of_the_conduction_band_bottom_percent": {"O 2p": 56, "Ni 3d": 37, "P 3p": 2, "the rest": 5}, "shares_of_the_highest_filled_state_percent": {"O 2p": 75, "Ni 3d": 21, "P 3p": 1, "the rest": 3}, "shares_of_the_lowest_empty_state_percent": {"O 2p": 55, "Ni 3d": 38, "P 3p": 2, "the rest": 5}, "other_spins_edge_below_the_valence_band_top_eV": 0.37, "other_spins_edge_above_the_conduction_band_bottom_eV": 0.47, "top_and_bottom_have_opposite_spins": false}, "structure": {"cell": {"a": 12.362, "b": 7.676, "c": 10.018, "beta": 116.48}, "sites": [["Ni", "4c", 0.25, 0.25, 0], ["P", "8f", 0.0111, 0.2497, 0.0159], ["P", "8f", 0.1812, 0.0133, 0.6861], ["O", "8f", -0.0029, 0.4177, 0.411], ["O", "8f", 0.0675, 0.1119, 0.1505], ["O", "8f", 0.0787, 0.2366, 0.9235], ["O", "8f", 0.1216, 0.1781, 0.5793], ["O", "8f", 0.2356, 0.0664, 0.8437], ["O", "8f", 0.232, 0.4282, 0.8617]], "relaxed_in": "r²SCAN+U (U = 2.4 eV on Ni)", "starting_structure": "a calculated one from the Materials Project"}, "ground_state": {"method": "r²SCAN+U", "program": "our DFT code", "energy_above_hull_meV_per_atom": 122, "magnetic_order": "ferromagnetic"}, "notes_on_the_results": {"notes": ["What a shell has below the lowest energy that is counted, as in the 2s bands of N, O and F, is left out, so its count can be short. That limit may run through a band here, so the marks and centres of P 3p may depend on it.", "The remaining notes are on the crystal's structure and ground state.", "The electrons with a U may settle in several states, and this is the lowest that a search found in this cell."]}, "run_times": {"this_property": ["Our DFT code, r²SCAN+U single point with density of states (34 atoms, 5×5×5 k-mesh, 10×10×10 k-mesh for the density of states, spin-polarised): 4.7 min on 16 vCPUs (AMD EPYC)."]}}